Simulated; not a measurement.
{"series": "Loss of NHtBu from Ga(NHtBu)Z2 as a radical, in the gas", "what_changes": "the ligand Z, which stays", "about": "These values are gathered from the members' own records, and the series may have further members that aren't given here. A pair of members is compared in the methods that have both. The methods disagree on it if two put it in opposite orders, each by more than any stated margin, and it's otherwise too close to tell if one is within that margin. Signs are counted likewise. A percentage is null where the mean size is within the margin. Agreement between methods doesn't show that they're right.", "quantities": [{"quantity": "the reaction's enthalpy at 298 K, in kJ/mol", "methods_and_checks": ["Single points, in Gaussian bases, on PBE0-D3(BJ) structures, with shared vibrational and spin–orbit terms. CCSD(T) is in a triple-zeta basis, with MP2's correction to quadruple zeta. A member may never have been made. The check that follows covers only the members that are marked as within it. On 36 measured main-group bond enthalpies (nearly all to H, halogens or alkyls, and none of them to Ga or In), ωB97M-V is off by a mean of 10 kJ/mol (3.1%), and passes the marks that were set beforehand."], "members": [{"member": "GaH2(NHtBu) (Z = H)", "ωB97M-V": 363.0, "PBE0-D3(BJ)": 351.7, "r²SCAN-D4": 345.3, "ωB97M(2)": 374.5, "CCSD(T)": 375.2}, {"member": "GaMe2(NHtBu) (Z = Me)", "ωB97M-V": 360.7, "PBE0-D3(BJ)": 347.0, "r²SCAN-D4": 339.0, "ωB97M(2)": 370.7, "CCSD(T)": 372.1}, {"member": "GaCl2(NHtBu) (Z = Cl)", "ωB97M-V": 335.9, "PBE0-D3(BJ)": 323.0, "r²SCAN-D4": 312.5, "ωB97M(2)": 347.2, "CCSD(T)": 349.3}, {"member": "Ga(NHtBu)3 (Z = NHtBu, tert-butylamido)", "ωB97M-V": 344.5, "PBE0-D3(BJ)": 326.6, "r²SCAN-D4": 311.3, "ωB97M(2)": 349.9, "CCSD(T)": 351.0}], "agreement": {"margin": 4.0, "all methods": {"on_each_member's_sign": {"agree": 4, "disagree": 0}, "on_each_pair's_order": {"agree": 4, "disagree": 0, "too_close_to_tell": 2}}, "PBE0-D3(BJ) against ωB97M-V": {"on_each_member's_sign": {"agree": 4, "disagree": 0}, "on_each_pair's_order": {"agree": 4, "disagree": 0, "too_close_to_tell": 2}, "mean_difference": -13.9, "mean_absolute_difference_as_percent_of_the_mean_size": 4.0, "mean_absolute_difference_in_changes_between_members_as_percent_of_their_mean_size": 21.1}, "r²SCAN-D4 against ωB97M-V": {"on_each_member's_sign": {"agree": 4, "disagree": 0}, "on_each_pair's_order": {"agree": 4, "disagree": 0, "too_close_to_tell": 2}, "mean_difference": -24.0, "mean_absolute_difference_as_percent_of_the_mean_size": 6.8, "mean_absolute_difference_in_changes_between_members_as_percent_of_their_mean_size": 49.4}, "ωB97M(2) against ωB97M-V": {"on_each_member's_sign": {"agree": 4, "disagree": 0}, "on_each_pair's_order": {"agree": 4, "disagree": 0, "too_close_to_tell": 2}, "mean_difference": 9.55, "mean_absolute_difference_as_percent_of_the_mean_size": 2.7, "mean_absolute_difference_in_changes_between_members_as_percent_of_their_mean_size": 20.1}, "CCSD(T) against ωB97M-V": {"on_each_member's_sign": {"agree": 4, "disagree": 0}, "on_each_pair's_order": {"agree": 4, "disagree": 0, "too_close_to_tell": 2}, "mean_difference": 10.9, "mean_absolute_difference_as_percent_of_the_mean_size": 3.1, "mean_absolute_difference_in_changes_between_members_as_percent_of_their_mean_size": 22.1}}}, {"quantity": "the length of the bond that breaks, in Å", "methods_and_checks": ["Relaxed in PBE0-D3(BJ), in the DFT code. On 33 measured gas-phase bond lengths, PBE0-D3(BJ) is off by a mean of 0.009 Å (0.5%), and passes the marks that were set beforehand."], "members": [{"member": "GaH2(NHtBu) (Z = H)", "PBE0-D3(BJ)": 1.809}, {"member": "GaMe2(NHtBu) (Z = Me)", "PBE0-D3(BJ)": 1.821}, {"member": "GaCl2(NHtBu) (Z = Cl)", "PBE0-D3(BJ)": 1.784}, {"member": "Ga(NHtBu)3 (Z = NHtBu, tert-butylamido)", "PBE0-D3(BJ)": 1.822}]}]}